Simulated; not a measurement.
{"formula": "Mg7Rh3", "space_group": "C2/m", "property": "electric field gradients and quadrupole couplings", "method": {"name": "r²SCAN", "program": "dft", "known_error": "In our tests on 74 crystals, 83 quadrupole couplings of various elements lay typically 10% from the measured ones, and within 25% four times in five, though small ones can be far off."}, "notes": ["The gradients are for atoms at rest. Vzz is the tensor's principal value of largest size. A coupling is the size of eQVzz/h, for the isotope's tabulated quadrupole moment Q (Stone, IAEA, INDC(NDS)-0833, 2021). A site's number counts its element's sites in the structure's order."], "caution": "Some of these results are doubtful; see the notes after them.", "values": {"sites": {"Mg1": {"Vzz_1e21_V_per_m2": 1.93, "asymmetry": 0.87, "Vzz_axis": "along b", "isotope": "25Mg", "quadrupole_coupling_size_MHz": 9.27, "highest_NQR_line_MHz": 2.51}, "Mg2": {"Vzz_1e21_V_per_m2": -1.01, "asymmetry": 0.32, "Vzz_axis": "at 21° to its shortest bond (to Rh)", "isotope": "25Mg", "quadrupole_coupling_size_MHz": 4.86, "highest_NQR_line_MHz": 1.43}, "Mg3": {"Vzz_1e21_V_per_m2": 0.59, "asymmetry": 0.73, "Vzz_axis": "towards a neighbouring Mg", "isotope": "25Mg", "quadrupole_coupling_size_MHz": 2.84, "highest_NQR_line_MHz": 0.785}, "Mg4": {"Vzz_1e21_V_per_m2": 2.08, "asymmetry": 0.58, "Vzz_axis": "at 87° to its shortest bond (to Rh)", "isotope": "25Mg", "quadrupole_coupling_size_MHz": 10.0, "highest_NQR_line_MHz": 2.83}, "Rh1": {"Vzz_1e21_V_per_m2": -1.74, "asymmetry": 0.84}, "Rh2": {"Vzz_1e21_V_per_m2": 1.3, "asymmetry": 0.21}}}, "structure": {"cell": {"a": 13.939, "b": 4.416, "c": 5.601, "beta": 98.05}, "sites": [["Mg", "2a", 0, 0, 0], ["Mg", "4i", 0.2049, 0, 0.6517], ["Mg", "4i", 0.3692, 0, 0.1102], ["Mg", "4i", 0.4142, 0, 0.6368], ["Rh", "2c", 0, 0, 0.5], ["Rh", "4i", 0.1837, 0, 0.1619]], "relaxed_in": "r²SCAN", "starting_structure": "a calculated one from the Alexandria database"}, "ground_state": {"method": "r²SCAN", "program": "dft", "energy_above_hull_meV_per_atom": 52, "magnetic_order": "none"}, "notes_on_the_results": {"notes": ["At Mg3, a coarser mesh of k-points changes the gradient by 5%.", "At Rh1 and Rh2, a coarser mesh of k-points may change the gradient by up to a quarter, or by 0.04 × 10²¹ V/m² where it is small.", "Where the asymmetry is near 1, Vzz's sign and axis say little."]}, "run_times": {"this_property": ["r²SCAN single point with electric field gradients, 2 runs (10 atoms): 21 s (1,152 k-points) and 34 s (2,700 k-points) on 16 vCPUs."]}}